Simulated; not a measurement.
{"formula": "C12H16CoN2O8", "space_group": "Imm2", "property": "phonon spectrum", "method": {"name": "harmonic phonons by finite displacements in r²SCAN+rVV10", "program": "Our DFT code for the forces and phonopy 4.13 for the interpolation, with our own scripts for the force constants and sums", "known_error": "In our tests of r²SCAN, 11 of 136 crystals with a measured structure had an imaginary mode, and in 7 crystals whose lowest mode was at 20i to 73i cm⁻¹, VASP's lay within 9 cm⁻¹ of it."}, "notes": ["Its magnetic state has less symmetry than its space group, as has any distortion that comes with it, which can split modes, and where it makes two kinds of one named point, the softer is listed.", "The LO–TO splitting is from Born charges and ε∞ found by perturbation theory in our DFT code with PBEsol+U, on the crystal as relaxed in PBEsol+U, with a U of 3.32 eV on Co, so the longitudinal modes and the highest frequency are less sure than the rest.", "The optical frequencies at Γ are without the shift of the longitudinal modes.", "The zone's boundary is listed only where a wave doubles the cell.", "A negative frequency is an imaginary one.", "Wavevectors q are in the reciprocal axes of the conventional cell. After ≡ comes the shortest equivalent one.", "The remaining notes are on the crystal's structure and ground state.", "Without a U, the gap in r²SCAN+rVV10 of a compound with moments on an open d shell can be several times too narrow.", "r²SCAN+rVV10 can choose the wrong magnetic order, or give one to a crystal that really has none."], "caution": "Some of these results are doubtful; see the notes after them.", "values": {"has_imaginary_modes": null, "highest_frequency_cm-1": 3415, "optical_frequencies_at_gamma_cm-1": [40, 64, 85, 86, 98, 99, 106, 114, 122, 123, 130, 139, 152, 155, 159, 181, 183, 184, 212, 220, 232, 238, 248, 257, 259, 263, 335, 345, 366, 368, 373, 397, 428, 438, 444, 482, 583, 598, 641, 649, 657, 682, 696, 696, 711, 714, 763, 770, 778, 782, 785, 790, 796, 810, 811, 818, 821, 831, 837, 843, 882, 894, 899, 927, 968, 994, 1003, 1007, 1038, 1065, 1065, 1108, 1110, 1146, 1173, 1181, 1192, 1247, 1248, 1280, 1353, 1370, 1421, 1432, 1443, 1472, 1510, 1513, 1542, 1552, 1568, 1606, 1621, 1631, 1640, 1647, 1654, 1662, 3181, 3184, 3185, 3185, 3194, 3196, 3198, 3206, 3232, 3234, 3236, 3245, 3315, 3339, 3359, 3380], "highest_longitudinal_frequency_at_gamma_cm-1": 3407, "frequencies_at_zone_boundary_cm-1": {"q = (0, 0, 1) ≡ (0, 1, 0)": [-21, 40, 41, 73, 73, 76, 87, 87, 105, 107, 113, 119, 128, 130, 132, 153, 160, 166, 176, 185, 190, 194, 217, 220, 224, 232, 261, 270, 295, 326, 368, 370, 371, 384, 397, 405, 422, 462, 485, 594, 595, 646, 651, 653, 657, 690, 709, 718, 751, 753, 768, 774, 782, 788, 788, 803, 809, 810, 816, 819, 838, 843, 853, 886, 893, 894, 924, 969, 994, 1004, 1006, 1040, 1065, 1065, 1110, 1110, 1146, 1171, 1181, 1193, 1247, 1249, 1280, 1353, 1370, 1424, 1436, 1443, 1473, 1509, 1515, 1542, 1543, 1582, 1606, 1621, 1631, 1644, 1646, 1654, 1663, 3181, 3184, 3185, 3185, 3194, 3194, 3198, 3204, 3226, 3237, 3245, 3280, 3321, 3333, 3342, 3415], "q = (1/2, 1/2, 0)": [38, 52, 58, 60, 76, 82, 86, 88, 99, 102, 116, 116, 124, 134, 138, 150, 168, 178, 181, 184, 184, 194, 212, 219, 235, 242, 255, 268, 282, 336, 341, 368, 371, 385, 408, 411, 425, 458, 484, 590, 597, 644, 647, 651, 675, 694, 709, 720, 731, 764, 766, 772, 777, 786, 795, 800, 806, 811, 817, 821, 835, 841, 850, 882, 895, 896, 927, 968, 993, 1005, 1006, 1038, 1065, 1065, 1109, 1110, 1145, 1172, 1181, 1192, 1247, 1248, 1280, 1353, 1370, 1423, 1433, 1446, 1472, 1510, 1513, 1543, 1561, 1582, 1606, 1621, 1631, 1644, 1648, 1653, 1661, 3181, 3184, 3185, 3185, 3194, 3198, 3201, 3216, 3232, 3236, 3245, 3250, 3324, 3325, 3372, 3391], "q = (0, 1/2, 1/2)": [39, 52, 67, 80, 84, 85, 90, 94, 99, 110, 111, 122, 126, 137, 145, 147, 153, 157, 163, 169, 192, 195, 226, 239, 244, 249, 262, 266, 276, 345, 361, 363, 370, 384, 390, 415, 431, 447, 465, 583, 590, 643, 657, 665, 672, 681, 710, 713, 732, 764, 770, 775, 777, 785, 789, 797, 809, 812, 818, 819, 831, 841, 849, 880, 890, 895, 924, 968, 995, 1004, 1007, 1037, 1065, 1066, 1108, 1110, 1146, 1173, 1181, 1192, 1246, 1248, 1280, 1353, 1371, 1428, 1442, 1443, 1470, 1510, 1514, 1543, 1555, 1566, 1605, 1616, 1631, 1642, 1646, 1655, 1661, 3181, 3184, 3185, 3185, 3195, 3196, 3198, 3205, 3231, 3236, 3245, 3250, 3326, 3329, 3367, 3379], "q = (1/2, 0, 1/2)": [50, 65, 72, 79, 87, 90, 95, 98, 103, 109, 117, 117, 122, 135, 144, 147, 151, 156, 171, 173, 192, 206, 208, 232, 244, 247, 258, 267, 287, 332, 358, 367, 369, 389, 391, 421, 428, 444, 465, 584, 590, 643, 656, 657, 676, 687, 710, 717, 727, 763, 769, 771, 780, 781, 788, 801, 810, 811, 814, 820, 836, 843, 850, 881, 887, 894, 926, 968, 994, 1004, 1007, 1038, 1065, 1066, 1108, 1110, 1146, 1173, 1181, 1192, 1246, 1247, 1280, 1353, 1371, 1427, 1439, 1448, 1470, 1510, 1514, 1545, 1555, 1572, 1605, 1616, 1631, 1644, 1648, 1653, 1660, 3181, 3184, 3185, 3185, 3195, 3198, 3206, 3210, 3221, 3236, 3245, 3250, 3324, 3333, 3362, 3384]}, "dispersion_cm-1": {"(ζ, 0, 0)": {"ζ = 0": [0, 0, 0, 40, 64, 85, 86, 97, 99, 108, 113, 122, 130, 130, 139, 152, 155, "…", 3259, 3315, 3353, 3363, 3380], "ζ = 1/2*": [22, 33, 35, 70, 81, 81, 88, 96, 100, 106, 110, 116, 123, 134, 146, "…", 3268, 3322, 3332, 3364, 3395], "ζ = 1": [-21, 40, 41, 73, 73, 76, 87, 87, 105, 107, 113, 119, 128, 130, 132, "…", 3280, 3321, 3333, 3342, 3415]}, "(0, ζ, 0)": {"ζ = 0": [0, 0, 0, 40, 64, 85, 86, 98, 99, 106, 114, 122, 123, 139, 140, 152, 159, "…", 3245, 3315, 3339, 3359, 3407], "ζ = 1/2*": [-16, 44, 50, 63, 67, 77, 83, 93, 97, 101, 115, 116, 130, 132, 136, "…", 3260, 3317, 3336, 3351, 3410], "ζ = 1": [-21, 40, 41, 73, 73, 76, 87, 87, 105, 107, 113, 119, 128, 130, 132, "…", 3280, 3321, 3333, 3342, 3415]}, "(0, 0, ζ)": {"ζ = 0": [0, 0, 0, 40, 64, 85, 86, 97, 103, 106, 113, 122, 123, 130, 139, 152, 155, "…", 3256, 3315, 3339, 3378, 3380], "ζ = 1/2*": [44, 53, 66, 75, 80, 81, 97, 99, 100, 109, 116, 120, 130, 132, 145, "…", 3254, 3325, 3331, 3361, 3386], "ζ = 1": [-21, 40, 41, 73, 73, 76, 87, 87, 105, 107, 113, 119, 128, 130, 132, "…", 3280, 3321, 3333, 3342, 3415]}}, "density_of_states": {"bin_width_cm-1": 200, "percent_of_modes": [18, 12, 5, 13, 11, 9, 4, 8, 6, 0, 0, 0, 0, 0, 0, 6, 8, 0], "percent_imaginary": "<0.1"}, "mean_frequency_cm-1": null, "zero_point_energy_meV_per_atom": null, "vibrational_entropy_J_per_K_mol_atoms": null, "isochoric_heat_capacity_J_per_K_mol_atoms": null}, "structure": {"cell": {"a": 9.365, "b": 10.174, "c": 7.109}, "sites": [["N", "2a", 0, 0, -0.012], ["N", "2a", 0, 0, 0.381], ["H", "4c", 0.2205, 0, 0.0072], ["H", "4c", 0.2215, 0, 0.3593], ["H", "4d", 0, 0.2572, 0.3971], ["H", "4d", 0, 0.3777, 0.695], ["H", "8e", 0.1454, 0.2106, 0.7952], ["H", "8e", 0.2378, 0.1594, 0.6172], ["Co", "2a", 0, 0, 0.6846], ["C", "4c", 0.1217, 0, 0.0866], ["C", "4c", 0.1219, 0, 0.2818], ["C", "4d", 0, 0.3509, 0.0479], ["C", "4d", 0, 0.3637, 0.3955], ["C", "4d", 0, 0.4313, 0.2251], ["C", "4d", 0, 0.4318, 0.5644], ["O", "8e", 0.1192, 0.3181, 0.9801], ["O", "8e", 0.1518, 0.1443, 0.6949]], "relaxed_in": "r²SCAN+rVV10", "starting_structure": "a measured one from the Crystallography Open Database"}, "ground_state": {"method": "r²SCAN+rVV10", "program": "our DFT code", "energy_above_hull_meV_per_atom": 151, "magnetic_order": "antiferromagnetic"}, "notes_on_the_results": {"notes": ["The force constants are from frozen waves at 6 distinct wavevectors, on a superlattice that is at least 14 Å across. One more wave was calculated, where the interpolation was imaginary. One further wave was calculated apart, and the interpolation doesn't use it.", "It isn't settled whether any mode is imaginary. The lowest calculated mode is 21i cm⁻¹ at the zone-boundary point q = (0, 0, 1) ≡ (0, 1, 0). That mode's stiffness is within the calculation's noise of zero. It has 52% of its kinetic energy on O, 38% on C and 10% on H. H moves furthest.", "The sums over the modes don't count as values, since they need every mode to be real, which is in doubt. With every imaginary mode taken as a real one of the same size, the sums over the zone give a mean frequency of 1087 cm⁻¹, a zero-point energy of 202.2 meV per atom, and at 298 K an entropy of 11.1 and a heat capacity of 10.2 J/(K·mol of atoms). The lowest gap in the spectrum runs from 295 to 320 cm⁻¹.", "The forces are those of its calculated antiferromagnetic order at 0 K.", "The dispersion's lines are in the reciprocal axes of the conventional cell, and run from Γ up to the wave that doubles the primitive cell. A point with * is interpolated, which is least sure for the lowest branches, and can make a real mode imaginary. At ζ = 0 the longitudinal modes have their shift for that direction. The moments make some equivalent directions unlike. Each line is only one of those, and its indices don't say which. Here the interpolation may well make the lowest modes too soft. Only the lowest and the highest modes are listed, and … stands for the rest.", "The remaining notes are on the crystal's structure and ground state.", "In its magnetic order, a distortion strains the crystal by up to 0.4% and shifts atoms by up to 0.01 Å, which is averaged out in the structure that is given."]}, "run_times": {"this_property": ["Our DFT code, r²SCAN+rVV10 single point, 675 runs (spin-polarised): from 56 s (78 atoms, 48 k-points) to 7.7 min (234 atoms, 15 k-points) on 16 vCPUs, summing to 28 h.", "Our DFT code, r²SCAN+rVV10 single point, 64 runs (390 atoms, 9 k-points, spin-polarised): 3.1 to 5.0 min each on 32 vCPUs (AMD EPYC), summing to 4.0 h.", "Our DFT code, PBEsol+U single point, 2 runs (78 atoms, 16 k-points, spin-polarised): 18 to 22 s each on 16 vCPUs (AMD EPYC).", "Our DFT code, PBEsol+U search for the lowest filling of the orbitals (78 atoms, 4 k-points, spin-polarised, light settings): 3.5 min on 4 vCPUs (AMD EPYC).", "Our DFT code, PBEsol+U relaxation, 2 runs (78 atoms, spin-polarised): 53 s (16 k-points, 10 steps) and 59 s (60 k-points, 2 steps) on 16 vCPUs (AMD EPYC).", "Our DFT code, PBEsol+U single point with band energies, 2 runs (78 atoms, 60 k-points, spin-polarised): 2.0 min (bands at 52 k-points) and 2.1 min (bands at 50 k-points) on 16 vCPUs (AMD EPYC).", "Our DFT code, PBEsol+U DFPT permittivity and Born charges with their ground state (78 atoms, 30 k-points, 36-point k-mesh for the field's response in a reduced basis, spin-polarised): 9.6 min on 32 vCPUs (AMD EPYC).", "phonopy, phonon spectrum and thermal properties from given force constants (39 atoms): 18 s on 4 vCPUs (AMD EPYC).", "phonopy, phonon density of states from given force constants (39 atoms): 15 s on 4 vCPUs (Intel Xeon).", "phonopy, phonon dispersion from given force constants (39 atoms): 2 s on 4 vCPUs (Intel Xeon).", "Together these used 579 vCPU-hours."]}}